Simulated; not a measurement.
{"formula": "ScOs2", "space_group": "P6_3/mmc", "property": "relaxed structure and ground state", "method": {"name": "PBEsol", "program": "VASP 6.6.1", "in_general": "The crystal is relaxed with density functional theory in VASP, a plane-wave PAW code, using PBEsol, a GGA functional, with spin. DFT starts from a learned potential's guess (PET-MAD or PET-OMat) where that lies near the starting structure, and from the starting structure too where the guess goes far. A few collinear magnetic orders are tried wherever a moment survives, and the relaxation keeps the starting symmetry unless such an order lowers it. All this is at 0 K, for perfectly ordered crystals, without zero-point energy, spin–orbit coupling, a Hubbard U or long-range dispersion forces. VASP gives the energies, forces and stresses, and our own optimiser moves the atoms and the cell, with the stress corrected for the finite cutoff."}, "values": {"volume_Å3_per_atom": 16.27, "density_g_per_cm3": 14.47, "formation_energy_eV_per_atom": -0.358, "band_gap_eV": 0.0, "magnetic_order": "none"}, "structure": {"cell": {"a": 5.167, "c": 8.445}, "sites": [["Sc", "4f", "1/3", "2/3", 0.0671], ["Os", "2a", 0, 0, 0], ["Os", "6h", 0.8267, 0.6534, 0.25]], "relaxed_in": "PBEsol", "starting_structure": "a calculated one from the Materials Project", "before_relaxation": {"space_group": "P6_3/mmc", "cell": {"a": 5.177, "c": 8.597}, "sites": [["Sc", "4f", "1/3", "2/3", 0.067], ["Os", "2a", 0, 0, 0], ["Os", "6h", 0.8272, 0.6544, 0.25]]}}, "notes_on_the_results": {"notes": ["Relaxed ScOs₂: space group P6_3/mmc, 12 atoms in the primitive cell, 16.27 Å³ per atom, 14.47 g/cm³", "Neighbours: Sc has 12 Os (6 at 3.01 and 6 at 3.04 Å) and 4 Sc (1 at 3.09 and 3 at 3.19 Å). Os1 has 6 Os at 2.62 Å and 6 Sc at 3.04 Å [icosahedron]. Os2 has 6 Os (2 at 2.48, 2 at 2.62 and 2 at 2.69 Å) and 6 Sc (4 at 3.01 and 2 at 3.04 Å) [icosahedron].", "Formation energy: −0.358 eV per atom, from hcp Sc (space group P6_3/mmc) and hcp Os (space group P6_3/mmc).", "Magnetism: no moments. No lower state came from starting with parallel or opposed spins.", "Band gap (PBEsol): none, so it is a metal. The density of states at the Fermi level, averaged over about 0.1 eV, is 0.94 per eV per atom."]}, "run_times": {"this_calculation": ["VASP, PBEsol single point, 10 runs (12 atoms): from 76 s to 2.5 min (both of those: 144 k-points, spin-polarised, light settings) on 16 vCPUs, summing to 19 min.", "The learned potential PET-OMat, finite-difference Hessian to precondition DFT's relaxation, 2 runs (12 atoms): 9 to 11 s each on 4 vCPUs (AMD EPYC).", "VASP, PBEsol relaxation, 2 runs (12 atoms, 4 steps): 4.0 min (320 k-points) and 4.7 min (144 k-points) on 16 vCPUs.", "VASP, PBEsol single point with band energies (12 atoms, 320 k-points, bands at 74 k-points): 2.9 min on 16 vCPUs (AMD EPYC).", "Together these used 8.3 vCPU-hours."]}}